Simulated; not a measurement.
{"formula": "Zr4MnRu3", "space_group": "P4/mmm", "property": "Bader charges", "method": {"name": "r²SCAN, with Bader's analysis of the density", "program": "our DFT code", "known_error": "In our tests on over 100 crystals, our DFT code's and VASP's mean charges of an element differed by 0.01 e in the median, and by about 0.3 e at most, in perchlorates, where our DFT code's match a calculation with all the electrons."}, "notes": ["Sites are numbered by element in the order of the structure's list, and are given only where an element's atoms differ by 0.05 e or more.", "A Bader charge is not an oxidation state: in a salt it's usually smaller, and in an alloy it also counts how the atoms share the space.", "Our own script averages the atoms' charges, and gives any maximum of the density on a bond between two like atoms of a non-metal or metalloid to those atoms.", "Electrons between the atoms, as in an electride, count as an atom's unless the density has a maximum there.", "The remaining notes are on the crystal's structure and ground state.", "r²SCAN can give a metal moments that are too large, or that the real one lacks, and can choose the wrong order."], "values": {"mean_charges_e": {"Zr": 1.4, "Mn": -0.83, "Ru": -1.58}, "charges_of_unlike_sites_e": {"Zr1": 1.24, "Zr2": 1.55, "Ru1": -1.55, "Ru2": -1.6}, "mean_basin_volumes_Å3": {"Zr": 14.0, "Mn": 19.3, "Ru": 21.8}}, "structure": {"cell": {"a": 3.246, "c": 13.353}, "sites": [["Zr", "2g", 0, 0, 0.1319], ["Zr", "2g", 0, 0, 0.377], ["Mn", "1c", 0.5, 0.5, 0], ["Ru", "1d", 0.5, 0.5, 0.5], ["Ru", "2h", 0.5, 0.5, 0.2558]], "relaxed_in": "r²SCAN", "starting_structure": "a calculated one from the Alexandria database"}, "ground_state": {"method": "r²SCAN", "program": "our DFT code", "energy_above_hull_meV_per_atom": 38, "magnetic_order": "ferromagnetic"}, "run_times": {"this_property": ["Our DFT code, r²SCAN single point with Bader charges (8 atoms, 968 k-points, spin-polarised): 30 s on 16 vCPUs (AMD EPYC)."]}}